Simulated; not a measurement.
{"material": "Al₀.₃₁₂₅Ga₀.₆₈₇₅As/ZnSe₀.₉₃₇₅Te₀.₀₆₂₅ on Ge(110)", "family": "junctions between semiconductors of different families", "design": {"substrate": "Ge", "face": "110", "first": "Al0.3125Ga0.6875As", "second": "ZnSe0.9375Te0.0625"}, "junction": "Al₀.₃₁₂₅Ga₀.₆₈₇₅As/ZnSe₀.₉₃₇₅Te₀.₀₆₂₅ on Ge(110)", "substrate": "Ge", "face": "110", "method": "VASP. Each layer is strained to the substrate's lattice and relaxed in r²SCAN+rVV10. Its band edges are HSE06's, plus the shift that spin–orbit coupling gives the valence edge in r²SCAN. A superlattice of the two, relaxed in r²SCAN, lines them up. An alloy's conduction edge is the centre of its lowest unfolded valley. Its valence edge comes from the centre of its cell's three top levels, split again by the standard three-band formula, with its parents' calculated splitting under this strain and the cell's own strength of spin–orbit coupling.", "check_against_measurements": {"summary": "Against 14 measured junctions between families, the barrier for holes missed by 0.38 eV on average and by up to 0.75. Ten have germanium or its tin alloy as one side, six of them from one laboratory, and all ten steps came out too large in size. Only two join a III–V to a II–VI, and both came out about 0.2 eV too small. The other two, with silicon and copper chloride, came out 0.6 eV too small, and silicon-rich layers were left out of these rules after that was seen. Ten were measured on (001), where the offset depends on the interface's make-up, and all were calculated on (110). Barriers for electrons missed by 0.34 on average, their changes were no better than predicting none, and the gaps weren't scored.", "properties": {"barrier for holes": {"bar": "missed, with values 0.38 eV off on average against a bar of 0.34, though its error in a change is 0.17 where predicting no change has 0.49", "least_change_taken_as_resolved": "0.65 eV"}}, "failed": {"barrier for electrons": "an error in a change of 0.34 eV, against a bar of 0.17 and 0.33 for predicting no change"}}, "limits": "The atoms are at rest and the interfaces abrupt. Each layer is taken as coherent and uniform, whether or not it could be grown so. This method's gaps are mostly too small, by up to about 0.3 eV in cubic III–V compounds, 0.5 in cubic II–VI ones and 0.9 in ZnO, so it can close a narrow gap that is really open. Real interfaces between families mix and dope each other, which is left out. Against the centre of the top levels in cells of 256 atoms, in r²SCAN without spin–orbit coupling, an alloy's valence edge was mostly within 0.04 eV, but up to 0.12 too low in alloys of very unlike anions, whose highest, partly localised level lay up to 0.18 above it. The small cell also mixes the valleys, so the conduction edge can lie 0.3 eV above the cell's lowest level, and is then uncertain by about 0.1.", "definition": "A barrier is the step in energy that a carrier meets in passing from the first layer into the second, as the mean of the superlattice's two interfaces. For electrons it is the second layer's conduction edge less the first's, and for holes the first layer's valence edge less the second's.", "barriers_eV": {"HSE06": {"electrons": -0.211, "holes": 0.713}, "HSE06 with spin–orbit coupling": {"electrons": -0.211, "holes": 0.678}}, "alignment_as_calculated": "of type II, with electrons in the second layer and holes in the first, whose edges lie 1.51 eV apart, though its smaller barrier is near enough to zero for the method's error to change the type", "first_layer": {"material": "Al0.3125Ga0.6875As", "cell": "one special quasirandom structure of 32 atoms", "unstrained_a_by_Vegards_law_A": 5.656, "mean_strain_in_plane_percent": -0.11, "strain_along_growth_axis_percent": 0.04, "mean_tensile_stress_in_plane_GPa": -0.2, "mean_bond_lengths_A": {"Al–As": 2.447, "Ga–As": 2.448}, "band_gap_eV": {"HSE06": 1.822, "HSE06 with spin–orbit coupling": 1.719}, "HSE06_valleys_above_conduction_edge_eV": {"Γ": [0.0], "X": [0.22, 0.22, 0.21], "L": [0.26, 0.23, 0.22, 0.21], "Δ": [0.25, 0.25, 0.24]}, "splitting_of_top_two_valence_bands_from_its_parents_under_this_strain_eV": 0.009, "small_cells_own_highest_level_above_the_valence_edge_eV": -0.002, "structure_before_relaxing": {"cell_A": [[7.99, 0.0, 0.0], [0.0, 11.3, 0.0], [0.0, 0.0, 8.004]], "symbols": ["Al", "As", "Ga", "As", "Al", "As", "Al", "As", "Ga", "As", "Al", "As", "Ga", "As", "Ga", "As", "Al", "As", "Ga", "As", "Ga", "As", "Ga", "As", "Ga", "As", "Ga", "As", "Ga", "As", "Ga", "As"], "positions_A": [[0.0, 0.0, 1.0], [0.0, 1.412, 3.001], [1.998, 2.825, 3.001], [1.998, 4.238, 1.0], [0.0, 0.0, 5.002], [0.0, 1.412, 7.003], [1.998, 2.825, 7.003], [1.998, 4.238, 5.002], [0.0, 5.65, 1.0], [0.0, 7.062, 3.001], [1.998, 8.475, 3.001], [1.998, 9.888, 1.0], [0.0, 5.65, 5.002], [0.0, 7.062, 7.003], [1.998, 8.475, 7.003], [1.998, 9.888, 5.002], [3.995, 0.0, 1.0], [3.995, 1.412, 3.001], [5.993, 2.825, 3.001], [5.993, 4.238, 1.0], [3.995, 0.0, 5.002], [3.995, 1.412, 7.003], [5.993, 2.825, 7.003], [5.993, 4.238, 5.002], [3.995, 5.65, 1.0], [3.995, 7.062, 3.001], [5.993, 8.475, 3.001], [5.993, 9.888, 1.0], [3.995, 5.65, 5.002], [3.995, 7.062, 7.003], [5.993, 8.475, 7.003], [5.993, 9.888, 5.002]]}, "structure_after_relaxing": {"cell_A": [[7.99, 0.0, 0.0], [0.0, 11.3, 0.0], [0.0, 0.0, 8.002]], "symbols": ["Al", "As", "Ga", "As", "Al", "As", "Al", "As", "Ga", "As", "Al", "As", "Ga", "As", "Ga", "As", "Al", "As", "Ga", "As", "Ga", "As", "Ga", "As", "Ga", "As", "Ga", "As", "Ga", "As", "Ga", "As"], "positions_A": [[-0.001, 0.001, 0.998], [0.0, 1.411, 3.001], [1.998, 2.831, 3.002], [1.999, 4.238, 0.999], [-0.0, 0.005, 5.004], [0.0, 1.414, 7.003], [1.997, 2.828, 7.0], [1.998, 4.24, 5.003], [-0.001, 5.65, 1.003], [0.001, 7.063, 3.002], [1.999, 8.474, 3.0], [1.997, 9.888, 1.001], [-0.001, 5.65, 4.999], [-0.001, 7.06, 7.001], [1.999, 8.473, 7.001], [1.996, 9.887, 5.0], [3.996, -0.003, 0.998], [3.995, 1.411, 2.999], [5.993, 2.829, 3.003], [5.992, 4.237, 1.0], [3.997, 0.0, 5.002], [3.994, 1.413, 7.003], [5.992, 2.827, 7.001], [5.992, 4.239, 5.003], [3.996, 5.651, 1.002], [3.995, 7.061, 3.001], [5.991, 8.47, 3.001], [5.993, 9.887, 1.002], [3.996, 5.65, 4.999], [3.995, 7.059, 7.002], [5.991, 8.472, 7.002], [5.995, 9.886, 5.0]]}}, "second_layer": {"material": "ZnSe0.9375Te0.0625", "cell": "one special quasirandom structure of 32 atoms", "unstrained_a_by_Vegards_law_A": 5.675, "mean_strain_in_plane_percent": -0.44, "strain_along_growth_axis_percent": 0.33, "mean_tensile_stress_in_plane_GPa": -0.5, "mean_bond_lengths_A": {"Zn–Se": 2.445, "Zn–Te": 2.574}, "band_gap_eV": {"HSE06": 2.325, "HSE06 with spin–orbit coupling": 2.186}, "HSE06_valleys_above_conduction_edge_eV": {"Γ": [0.0], "L": [1.19, 1.19, 1.12, 1.12], "X": [1.34, 1.34, 1.31], "Δ": [1.45, 1.45, 1.43]}, "splitting_of_top_two_valence_bands_from_its_parents_under_this_strain_eV": 0.031, "small_cells_own_highest_level_above_the_valence_edge_eV": 0.004, "structure_before_relaxing": {"cell_A": [[7.99, 0.0, 0.0], [0.0, 11.3, 0.0], [0.0, 0.0, 8.047]], "symbols": ["Zn", "Se", "Zn", "Se", "Zn", "Se", "Zn", "Se", "Zn", "Se", "Zn", "Se", "Zn", "Se", "Zn", "Se", "Zn", "Se", "Zn", "Se", "Zn", "Se", "Zn", "Se", "Zn", "Se", "Zn", "Se", "Zn", "Se", "Zn", "Te"], "positions_A": [[0.0, 0.0, 1.006], [0.0, 1.412, 3.018], [1.998, 2.825, 3.018], [1.998, 4.238, 1.006], [0.0, 0.0, 5.029], [0.0, 1.412, 7.041], [1.998, 2.825, 7.041], [1.998, 4.238, 5.029], [0.0, 5.65, 1.006], [0.0, 7.062, 3.018], [1.998, 8.475, 3.018], [1.998, 9.888, 1.006], [0.0, 5.65, 5.029], [0.0, 7.062, 7.041], [1.998, 8.475, 7.041], [1.998, 9.888, 5.029], [3.995, 0.0, 1.006], [3.995, 1.412, 3.018], [5.993, 2.825, 3.018], [5.993, 4.238, 1.006], [3.995, 0.0, 5.029], [3.995, 1.412, 7.041], [5.993, 2.825, 7.041], [5.993, 4.238, 5.029], [3.995, 5.65, 1.006], [3.995, 7.062, 3.018], [5.993, 8.475, 3.018], [5.993, 9.888, 1.006], [3.995, 5.65, 5.029], [3.995, 7.062, 7.041], [5.993, 8.475, 7.041], [5.993, 9.888, 5.029]]}, "structure_after_relaxing": {"cell_A": [[7.99, 0.0, 0.0], [0.0, 11.3, 0.0], [0.0, 0.0, 8.052]], "symbols": ["Zn", "Se", "Zn", "Se", "Zn", "Se", "Zn", "Se", "Zn", "Se", "Zn", "Se", "Zn", "Se", "Zn", "Se", "Zn", "Se", "Zn", "Se", "Zn", "Se", "Zn", "Se", "Zn", "Se", "Zn", "Se", "Zn", "Se", "Zn", "Te"], "positions_A": [[0.008, 0.001, 1.007], [0.016, 1.438, 3.0], [1.998, 2.857, 3.012], [1.998, 4.234, 1.007], [0.09, 0.089, 5.033], [0.016, 1.438, 7.066], [1.998, 2.857, 7.054], [1.998, 4.239, 5.033], [0.012, 5.629, 1.007], [0.019, 7.03, 3.006], [1.998, 8.476, 3.017], [1.998, 9.879, 1.007], [-0.003, 5.649, 5.033], [0.019, 7.03, 7.06], [1.998, 8.476, 7.048], [1.998, 9.882, 5.033], [3.987, 0.001, 1.007], [3.98, 1.438, 3.0], [5.993, 2.83, 3.019], [5.993, 4.233, 1.007], [3.906, 0.089, 5.033], [3.98, 1.438, 7.066], [5.993, 2.83, 7.046], [5.993, 4.231, 5.033], [3.984, 5.629, 1.007], [3.976, 7.03, 3.006], [5.993, 8.397, 2.931], [5.993, 9.889, 1.007], [3.998, 5.649, 5.033], [3.976, 7.03, 7.06], [5.993, 8.397, 7.135], [5.993, 9.885, 5.033]]}}, "superlattice_before_relaxing": {"cell_A": [[7.99, 0.0, 0.0], [0.0, 11.3, 0.0], [0.0, 0.0, 32.109]], "symbols": ["Al", "As", "Ga", "As", "Al", "As", "Al", "As", "Ga", "As", "Al", "As", "Ga", "As", "Ga", "As", "Al", "As", "Ga", "As", "Ga", "As", "Ga", "As", "Ga", "As", "Ga", "As", "Ga", "As", "Ga", "As", "Al", "As", "Ga", "As", "Al", "As", "Al", "As", "Ga", "As", "Al", "As", "Ga", "As", "Ga", "As", "Al", "As", "Ga", "As", "Ga", "As", "Ga", "As", "Ga", "As", "Ga", "As", "Ga", "As", "Ga", "As", "Zn", "Se", "Zn", "Se", "Zn", "Se", "Zn", "Se", "Zn", "Se", "Zn", "Se", "Zn", "Se", "Zn", "Se", "Zn", "Se", "Zn", "Se", "Zn", "Se", "Zn", "Se", "Zn", "Se", "Zn", "Se", "Zn", "Se", "Zn", "Te", "Zn", "Se", "Zn", "Se", "Zn", "Se", "Zn", "Se", "Zn", "Se", "Zn", "Se", "Zn", "Se", "Zn", "Se", "Zn", "Se", "Zn", "Se", "Zn", "Se", "Zn", "Se", "Zn", "Se", "Zn", "Se", "Zn", "Se", "Zn", "Te"], "positions_A": [[7.989, 0.001, 0.998], [0.0, 1.411, 3.001], [1.998, 2.831, 3.002], [1.999, 4.238, 0.999], [7.99, 0.005, 5.004], [0.0, 1.414, 7.003], [1.997, 2.828, 7.0], [1.998, 4.24, 5.003], [7.989, 5.65, 1.003], [0.001, 7.063, 3.002], [1.999, 8.474, 3.0], [1.997, 9.888, 1.001], [7.989, 5.65, 4.999], [7.99, 7.06, 7.001], [1.999, 8.473, 7.001], [1.996, 9.887, 5.0], [3.996, 11.297, 0.998], [3.995, 1.411, 2.999], [5.993, 2.829, 3.003], [5.992, 4.237, 1.0], [3.997, 0.0, 5.002], [3.994, 1.413, 7.003], [5.992, 2.827, 7.001], [5.992, 4.239, 5.003], [3.996, 5.651, 1.002], [3.995, 7.061, 3.001], [5.991, 8.47, 3.001], [5.993, 9.887, 1.002], [3.996, 5.65, 4.999], [3.995, 7.059, 7.002], [5.991, 8.472, 7.002], [5.995, 9.886, 5.0], [7.989, 0.001, 9.0], [0.0, 1.411, 11.003], [1.998, 2.831, 11.004], [1.999, 4.238, 9.001], [7.99, 0.005, 13.006], [0.0, 1.414, 15.005], [1.997, 2.828, 15.002], [1.998, 4.24, 13.005], [7.989, 5.65, 9.005], [0.001, 7.063, 11.004], [1.999, 8.474, 11.002], [1.997, 9.888, 9.003], [7.989, 5.65, 13.001], [7.99, 7.06, 15.003], [1.999, 8.473, 15.003], [1.996, 9.887, 13.002], [3.996, 11.297, 9.0], [3.995, 1.411, 11.001], [5.993, 2.829, 11.005], [5.992, 4.237, 9.002], [3.997, 0.0, 13.004], [3.994, 1.413, 15.005], [5.992, 2.827, 15.003], [5.992, 4.239, 13.005], [3.996, 5.651, 9.005], [3.995, 7.061, 11.003], [5.991, 8.47, 11.003], [5.993, 9.887, 9.004], [3.996, 5.65, 13.001], [3.995, 7.059, 15.004], [5.991, 8.472, 15.004], [5.995, 9.886, 13.002], [0.008, 0.001, 17.011], [0.016, 1.438, 19.004], [1.998, 2.857, 19.016], [1.998, 4.234, 17.011], [0.09, 0.089, 21.037], [0.016, 1.438, 23.07], [1.998, 2.857, 23.058], [1.998, 4.239, 21.037], [0.012, 5.629, 17.011], [0.019, 7.03, 19.01], [1.998, 8.476, 19.022], [1.998, 9.879, 17.011], [7.988, 5.649, 21.037], [0.019, 7.03, 23.064], [1.998, 8.476, 23.052], [1.998, 9.882, 21.037], [3.987, 0.001, 17.011], [3.98, 1.438, 19.004], [5.993, 2.83, 19.023], [5.993, 4.233, 17.011], [3.906, 0.089, 21.037], [3.98, 1.438, 23.07], [5.993, 2.83, 23.051], [5.993, 4.231, 21.037], [3.984, 5.629, 17.011], [3.976, 7.03, 19.01], [5.993, 8.397, 18.935], [5.993, 9.889, 17.011], [3.998, 5.649, 21.037], [3.976, 7.03, 23.064], [5.993, 8.397, 23.139], [5.993, 9.885, 21.037], [0.008, 0.001, 25.063], [0.016, 1.438, 27.056], [1.998, 2.857, 27.068], [1.998, 4.234, 25.063], [0.09, 0.089, 29.089], [0.016, 1.438, 31.123], [1.998, 2.857, 31.111], [1.998, 4.239, 29.089], [0.012, 5.629, 25.063], [0.019, 7.03, 27.062], [1.998, 8.476, 27.074], [1.998, 9.879, 25.063], [7.988, 5.649, 29.089], [0.019, 7.03, 31.116], [1.998, 8.476, 31.105], [1.998, 9.882, 29.089], [3.987, 0.001, 25.063], [3.98, 1.438, 27.056], [5.993, 2.83, 27.076], [5.993, 4.233, 25.063], [3.906, 0.089, 29.089], [3.98, 1.438, 31.123], [5.993, 2.83, 31.103], [5.993, 4.231, 29.089], [3.984, 5.629, 25.063], [3.976, 7.03, 27.062], [5.993, 8.397, 26.988], [5.993, 9.889, 25.063], [3.998, 5.649, 29.089], [3.976, 7.03, 31.116], [5.993, 8.397, 31.191], [5.993, 9.885, 29.089]]}, "superlattice_after_relaxing": {"cell_A": [[7.99, 0.0, 0.0], [0.0, 11.3, 0.0], [0.0, 0.0, 32.109]], "symbols": ["Al", "As", "Ga", "As", "Al", "As", "Al", "As", "Ga", "As", "Al", "As", "Ga", "As", "Ga", "As", "Al", "As", "Ga", "As", "Ga", "As", "Ga", "As", "Ga", "As", "Ga", "As", "Ga", "As", "Ga", "As", "Al", "As", "Ga", "As", "Al", "As", "Al", "As", "Ga", "As", "Al", "As", "Ga", "As", "Ga", "As", "Al", "As", "Ga", "As", "Ga", "As", "Ga", "As", "Ga", "As", "Ga", "As", "Ga", "As", "Ga", "As", "Zn", "Se", "Zn", "Se", "Zn", "Se", "Zn", "Se", "Zn", "Se", "Zn", "Se", "Zn", "Se", "Zn", "Se", "Zn", "Se", "Zn", "Se", "Zn", "Se", "Zn", "Se", "Zn", "Se", "Zn", "Se", "Zn", "Se", "Zn", "Te", "Zn", "Se", "Zn", "Se", "Zn", "Se", "Zn", "Se", "Zn", "Se", "Zn", "Se", "Zn", "Se", "Zn", "Se", "Zn", "Se", "Zn", "Se", "Zn", "Se", "Zn", "Se", "Zn", "Se", "Zn", "Se", "Zn", "Se", "Zn", "Te"], "positions_A": [[7.993, 0.024, 1.021], [-0.001, 1.48, 2.991], [1.997, 2.897, 3.028], [1.998, 4.271, 1.021], [7.991, 0.082, 5.001], [0.002, 1.491, 6.999], [1.997, 2.905, 7.012], [1.997, 4.316, 5.018], [7.993, 5.645, 1.091], [0.0, 7.156, 3.005], [2.0, 8.569, 2.992], [1.997, 9.938, 0.976], [7.99, 5.731, 4.997], [7.99, 7.138, 7.001], [1.999, 8.552, 7.003], [1.995, 9.963, 5.003], [3.992, 11.322, 1.022], [3.996, 1.483, 2.99], [5.993, 2.903, 3.012], [5.993, 4.27, 0.995], [3.997, 0.076, 4.997], [3.993, 1.49, 7.0], [5.991, 2.905, 7.005], [5.993, 4.316, 5.008], [3.993, 5.645, 1.09], [3.996, 7.155, 3.004], [5.992, 8.571, 3.027], [5.993, 9.938, 1.014], [3.996, 5.73, 4.996], [3.995, 7.136, 7.001], [5.991, 8.548, 7.016], [5.996, 9.966, 5.028], [7.99, 0.078, 8.997], [0.002, 1.486, 10.998], [1.998, 2.909, 11.013], [1.999, 4.315, 9.011], [7.994, 0.09, 13.008], [0.009, 1.448, 15.024], [1.996, 2.846, 14.973], [1.998, 4.313, 13.018], [7.99, 5.727, 9.002], [0.002, 7.137, 11.001], [1.999, 8.551, 11.005], [1.997, 9.966, 9.007], [7.992, 5.731, 13.002], [7.986, 7.099, 15.018], [1.999, 8.475, 14.938], [1.996, 9.968, 13.006], [3.996, 11.373, 8.996], [3.994, 1.487, 10.996], [5.992, 2.904, 11.011], [5.992, 4.314, 9.008], [3.994, 0.088, 13.007], [3.985, 1.447, 15.026], [5.992, 2.813, 14.942], [5.993, 4.316, 13.014], [3.996, 5.727, 9.002], [3.994, 7.136, 11.0], [5.991, 8.544, 11.004], [5.994, 9.966, 9.011], [3.994, 5.731, 13.002], [4.0, 7.098, 15.02], [5.991, 8.485, 14.912], [5.995, 9.977, 12.99], [0.004, -0.001, 16.952], [0.015, 1.361, 19.009], [1.997, 2.775, 19.009], [1.999, 4.196, 16.996], [0.085, 0.007, 21.033], [0.013, 1.353, 23.07], [1.997, 2.771, 23.05], [1.997, 4.159, 21.029], [-0.008, 5.646, 16.938], [0.022, 6.943, 19.015], [1.997, 8.392, 19.015], [1.998, 9.836, 17.023], [7.986, 5.571, 21.041], [0.018, 6.95, 23.068], [1.997, 8.399, 23.041], [1.997, 9.802, 21.027], [3.993, -0.003, 16.952], [3.979, 1.361, 19.008], [5.992, 2.749, 19.02], [5.992, 4.185, 17.017], [3.91, 0.007, 21.032], [3.981, 1.353, 23.069], [5.992, 2.751, 23.043], [5.992, 4.153, 21.032], [4.004, 5.647, 16.94], [3.974, 6.944, 19.016], [5.993, 8.302, 18.899], [5.994, 9.836, 16.986], [3.999, 5.571, 21.041], [3.976, 6.95, 23.069], [5.992, 8.322, 23.124], [5.993, 9.797, 21.007], [0.009, -0.075, 25.069], [0.014, 1.358, 27.064], [1.997, 2.777, 27.064], [1.997, 4.149, 25.057], [0.086, -0.008, 29.085], [0.015, 1.4, 31.108], [1.998, 2.881, 31.177], [1.998, 4.162, 29.082], [0.012, 5.549, 25.07], [0.018, 6.954, 27.067], [1.997, 8.4, 27.064], [1.997, 9.801, 25.054], [7.986, 5.572, 29.095], [0.017, 6.986, 31.115], [1.998, 8.478, 31.166], [1.998, 9.797, 29.077], [3.986, -0.075, 25.069], [3.981, 1.358, 27.064], [5.992, 2.754, 27.068], [5.992, 4.151, 25.056], [3.909, -0.007, 29.086], [3.981, 1.4, 31.109], [5.993, 2.855, 31.158], [5.993, 4.156, 29.075], [3.982, 5.549, 25.07], [3.977, 6.953, 27.067], [5.992, 8.324, 26.978], [5.992, 9.812, 25.053], [3.999, 5.572, 29.095], [3.979, 6.986, 31.114], [5.993, 8.395, 31.283], [5.993, 9.791, 29.097]]}, "run_times": ["r²SCAN+rVV10 relaxation of a strained layer in VASP, 2 runs (32 atoms): 751 to 1,284 s each on 16 vCPUs (AMD EPYC, Intel Xeon).", "r²SCAN and HSE06 levels of a strained layer in VASP, 2 runs (32 atoms): 1,425 to 1,560 s each on 16 vCPUs (AMD EPYC, Intel Xeon).", "r²SCAN levels of a strained layer, without and with spin–orbit coupling, in VASP, 2 runs (32 atoms): 655 to 992 s each on 16 vCPUs (AMD EPYC).", "r²SCAN relaxation of the superlattice in VASP (128 atoms): 2,628 s on 60 vCPUs (AMD EPYC)."]}